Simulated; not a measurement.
{"material": "Im-3m Mo(110) on Cmcm Fe₃Al₂Si₄(001)", "family": "joints between two conductors", "design": {"substrate": "Fe3Al2Si4", "film": "Mo", "fit": 1}, "method": "One abrupt interface between two stoichiometric slabs in vacuum, at 0 K, with the film strained to the substrate. Indices are on the axes of each space group's standard setting. Each crystal was relaxed beforehand in r²SCAN+rVV10 in VASP. The learned potential PET-MAD ranked its faces and endings, and with D3 chose the arrangement, and but for magnetic metals and some other magnets set the film's thinning and inner displacements and each slab's far face, which DFT holds as they are. r²SCAN+rVV10 in our DFT code (PAW, 480 eV, dipole correction) relaxed up to 6 Å on each side of the interface, and the same atoms of each slab alone, for up to three pairs of endings. The values are those of the pair with the highest work of separation less the cost of its two cuts, which is the potential's less what the bare slabs gain in DFT.", "check_against_measurements": {"summary": "The works were compared with published values for 30 pairs. The 6 pairs of solid elements, whose values rest on estimated surface energies, were 0.27 J/m² off (root mean square), but the 24 of a metal on a carbide, nitride or boride, mostly measured as liquid drops and then raised by 28% (the median by which the solid metals' calculated surface energies exceed their liquids' measured surface tensions), were 1.3 J/m² too high on average, and their differences hardly beat predicting none (1.15 against 1.26 J/m²). The work functions of 41 faces, nearly all of elements, were 0.31 eV off, and 0.11 eV too low on average. Works between other compounds, and the distance, are unchecked. About a fifth of the library was added after this comparison: most of its magnets, ordered alloys and semimetals, every crystal of over 24 atoms, and those with Pr, Nd or a noble gas.", "properties": {"work of separation": {"bar": "missed, with an error in a change of 1.18 J/m², against a bar of 0.45 and 1.44 for predicting no change", "least_change_taken_as_resolved": "1.45 J/m²"}, "contact potential": {"bar": "missed, with an error in a change of 0.41 eV, against a bar of 0.30 and 0.82 for predicting no change", "least_change_taken_as_resolved": "0.45 eV"}}}, "warnings": ["Nothing tests how far the two crystals would react in time, or whether this interface could be grown. Other faces, endings or oxygen contents can give very different values."], "caution": "Some of these results are doubtful; see the notes after them.", "substrate": {"formula": "Fe3Al2Si4", "space_group": "Cmcm", "lattice_lengths_A": [3.621, 12.104, 9.961], "face": "(001)", "cells_in_the_ending": 1, "outer_planes_before_relaxing": "Si₂, FeAl at 1.3 Å, FeSi₂ at 2.6 Å", "on_the_relaxed_bare_face": "each element's outermost atom lies at a depth of 0.0 Å for Si, 0.9 Å for Al and 1.3 Å for Fe", "bare_work_function_eV": 4.62}, "film": {"formula": "Mo", "space_group": "Im-3m", "lattice_lengths_A": [3.149, 3.149, 3.149], "face": "(110)", "cells_in_the_ending": 1, "outer_planes_before_relaxing": "Mo, Mo at 2.2 Å", "note": "The lattice lengths are the unstrained crystal's, and the bare levels the strained film's.", "bare_work_function_eV": 4.8}, "fit": "13 cells of Mo(110) on 4 of Fe₃Al₂Si₄(001), with [1-15] along [310], in 87.6 Å² and 186 atoms; the film is strained by −0.6% and −3.3% in the plane and +1.4% along its normal", "values": {"work_of_separation_J_per_m2": 4.52, "shortest_distance_across_A": 2.4, "contact_potential_eV": 0.18}, "standard_errors": {}, "definitions": {"work_of_separation_J_per_m2": "The energy to part the interface into two relaxed slabs, with the film still strained.", "shortest_distance_across_A": "The shortest distance between an atom of the substrate and one of the film.", "contact_potential_eV": "The film's work function less the substrate's, on the bare faces that join."}, "search": ["the learned potential PET-MAD, with D3's dispersion, relaxed 30 placings of 3 pairs of endings, and has a work of separation of 4.75 J/m² for this one", "Fe₃Al₂Si₄ ends, before relaxing and in one cell of its face, in Si₂, FeAl at 1.3 Å, FeSi₂ at 2.6 Å"], "other_endings": ["in the same DFT with Fe₃Al₂Si₄ ending in FeAl, FeSi₂ at 1.4 Å, FeAl at 2.7 Å, which ranks 0.33 J/m² behind: contact potential +0.78 eV and work of separation 4.19 J/m², with a bare work function of 4.02 eV for Fe₃Al₂Si₄ and Mo–Fe nearest across (its joined cell's furthest atom, of Si, moved 1.02 Å)", "in the same DFT with Fe₃Al₂Si₄ ending in Si, FeAl at 1.0 Å, FeSi₂ at 2.4 Å (the cut goes through a plane of Si₂, and leaves it partly filled, with Si), which ranks 0.46 J/m² behind: contact potential +0.20 eV and work of separation 4.12 J/m², with a bare work function of 4.59 eV for Fe₃Al₂Si₄ and Mo–Si nearest across (its joined cell's furthest atom, of Si, moved 1.44 Å; less sure, for a rearranged joined cell and a rearranged bare slab)"], "bonding": "shortest distance across 2.40 Å (Mo–Si, the film's atom first); contacts within 1.17 times their covalent radii and 0.7 Å of both atoms' shortest: Mo–Si 30.8 per nm² at 2.40–3.10 Å, Mo–Al 10.3 per nm² at 2.74–3.03 Å, Mo–Fe 1.1 per nm² at 3.19 Å", "structure": {"cell_A": [[5.431, 6.052, 0.0], [-9.052, 6.052, 0.0], [0.0, 0.0, 40.32]], "symbols": "Al Fe Fe Si Si Fe Al Si Si Al Fe Fe Si Si Fe Al Si Si Al Fe Fe Si Si Fe Al Si Si Al Fe Fe Si Si Fe Al Si Si Al Fe Fe Si Si Fe Al Si Si Al Fe Fe Si Si Fe Al Si Si Al Fe Fe Si Si Fe Al Si Si Al Fe Fe Si Si Fe Al Si Si Al Fe Fe Si Si Fe Al Si Si Al Fe Fe Si Si Fe Al Si Si Al Fe Fe Si Si Fe Al Si Si Al Fe Fe Si Si Fe Al Si Si Mo Mo Mo Mo Mo Mo Mo Mo Mo Mo Mo Mo Mo Mo Mo Mo Mo Mo Mo Mo Mo Mo Mo Mo Mo Mo Mo Mo Mo Mo Mo Mo Mo Mo Mo Mo Mo Mo Mo Mo Mo Mo Mo Mo Mo Mo Mo Mo Mo Mo Mo Mo Mo Mo Mo Mo Mo Mo Mo Mo Mo Mo Mo Mo Mo Mo Mo Mo Mo Mo Mo Mo Mo Mo Mo Mo Mo Mo", "substrate_atoms": 108, "positions_from_the_learned_potential_A": [[-3.62, 6.75, 6.81], [-1.81, 10.37, 7.04], [-1.81, 7.82, 8.19], [-3.62, 9.13, 7.82], [-3.62, 11.53, 8.08], [-1.81, 10.28, 9.39], [-3.62, 6.73, 9.54], [-1.81, 8.24, 10.47], [-3.62, 9.93, 10.74], [-7.24, 5.36, 11.7], [-3.62, 7.86, 11.86], [-3.62, 10.32, 13.1], [-1.81, 8.97, 13.1], [-1.81, 6.61, 13.1], [-3.62, 7.86, 14.34], [-7.24, 5.36, 14.5], [-3.62, 9.92, 15.45], [-1.82, 8.23, 15.71], [-3.62, 6.74, 16.71], [-1.8, 10.31, 16.78], [-1.83, 7.78, 18.1], [-3.59, 9.21, 18.11], [-3.6, 11.58, 17.9], [-1.81, 10.44, 19.13], [-3.48, 6.44, 19.97], [-1.98, 8.57, 20.3], [-3.46, 11.33, 20.42], [-0.0, 6.75, 6.81], [-3.62, 4.32, 7.04], [1.81, 7.82, 8.19], [0.0, 9.13, 7.82], [-5.43, 5.48, 8.08], [-3.62, 4.23, 9.39], [-0.0, 6.73, 9.54], [1.81, 8.24, 10.47], [-5.43, 3.88, 10.74], [-3.62, 5.36, 11.7], [-0.0, 7.86, 11.86], [-5.43, 4.27, 13.1], [-3.62, 2.92, 13.1], [1.81, 6.61, 13.1], [-0.0, 7.86, 14.34], [-3.62, 5.36, 14.5], [-5.43, 3.87, 15.42], [1.79, 8.22, 15.69], [-0.04, 6.74, 16.68], [-3.63, 4.23, 16.82], [1.77, 7.77, 17.98], [-0.03, 9.13, 17.99], [-5.32, 5.48, 18.13], [-3.63, 4.05, 19.29], [-0.51, 6.46, 20.03], [1.59, 7.87, 20.31], [-5.45, 4.02, 20.43], [-7.24, 6.75, 6.81], [3.62, 4.32, 7.04], [-5.43, 7.82, 8.19], [1.81, 3.07, 7.82], [1.81, 5.48, 8.08], [3.62, 4.23, 9.39], [-7.24, 6.73, 9.54], [-5.43, 8.24, 10.47], [1.81, 3.88, 10.74], [3.62, 5.36, 11.7], [-7.24, 7.86, 11.86], [1.81, 4.27, 13.1], [-5.43, 8.97, 13.1], [-5.43, 6.61, 13.1], [-7.24, 7.86, 14.34], [3.62, 5.36, 14.5], [1.82, 3.86, 15.46], [-5.42, 8.25, 15.74], [-7.17, 6.76, 16.73], [3.63, 4.23, 16.89], [-5.31, 7.83, 18.23], [1.87, 3.0, 18.21], [1.75, 5.41, 17.88], [3.67, 4.36, 19.44], [-6.69, 6.63, 20.03], [-4.92, 8.51, 20.5], [1.66, 4.93, 20.35], [3.62, 6.75, 6.81], [0.0, 4.32, 7.04], [0.0, 1.76, 8.19], [-1.81, 3.07, 7.82], [-1.81, 5.48, 8.08], [-0.0, 4.23, 9.39], [3.62, 6.73, 9.54], [0.0, 2.19, 10.47], [-1.81, 3.88, 10.74], [0.0, 5.36, 11.7], [-1.81, 1.81, 11.86], [-1.81, 4.27, 13.1], [-0.0, 2.92, 13.1], [-0.0, 0.56, 13.1], [-1.81, 1.81, 14.34], [0.0, 5.36, 14.5], [-1.82, 3.87, 15.43], [0.02, 2.17, 15.67], [3.6, 6.76, 16.6], [-0.02, 4.23, 16.78], [-0.04, 1.78, 17.93], [-1.87, 3.06, 17.98], [-1.82, 5.44, 18.01], [-0.01, 4.1, 19.16], [3.57, 6.75, 19.26], [0.08, 2.0, 20.2], [-1.82, 4.3, 20.47], [0.26, 4.67, 33.51], [0.96, 6.06, 31.33], [0.26, 4.66, 29.08], [0.97, 6.07, 26.83], [0.29, 4.67, 24.59], [1.0, 6.17, 22.39], [-2.39, 4.2, 33.51], [-1.69, 5.59, 31.33], [-2.38, 4.2, 29.08], [-1.68, 5.59, 26.84], [-2.34, 4.2, 24.58], [-1.67, 5.71, 22.47], [-4.89, 8.86, 33.51], [-4.2, 10.25, 31.33], [-4.89, 8.85, 29.08], [-4.2, 10.25, 26.83], [-4.9, 8.82, 24.64], [-4.28, 10.17, 22.42], [1.51, 2.34, 33.51], [2.21, 3.73, 31.33], [1.51, 2.34, 29.08], [2.21, 3.74, 26.83], [1.49, 2.33, 24.61], [2.26, 3.71, 22.39], [-1.13, 1.87, 33.51], [-0.44, 3.27, 31.33], [-1.13, 1.87, 29.08], [-0.44, 3.27, 26.83], [-1.11, 1.86, 24.49], [-0.31, 3.37, 22.27], [1.65, 7.46, 33.51], [-3.08, 2.8, 31.33], [1.65, 7.46, 29.08], [-3.07, 2.8, 26.81], [1.7, 7.48, 24.53], [-2.99, 2.92, 22.33], [-3.64, 6.53, 33.51], [-2.94, 7.92, 31.33], [-3.64, 6.53, 29.08], [-2.94, 7.92, 26.85], [-3.65, 6.5, 24.66], [-3.04, 7.87, 22.36], [-6.29, 6.06, 33.51], [-5.59, 7.46, 31.33], [-6.28, 6.06, 29.08], [-5.6, 7.45, 26.85], [-6.32, 6.01, 24.6], [-5.65, 7.33, 22.47], [-3.5, 11.65, 33.51], [0.82, 0.94, 31.33], [-3.5, 11.65, 29.08], [0.81, 0.94, 26.83], [-3.54, 11.63, 24.54], [-8.22, 6.98, 22.3], [2.9, 5.13, 33.51], [3.6, 6.53, 31.33], [2.91, 5.13, 29.08], [3.61, 6.53, 26.82], [2.9, 5.14, 24.55], [3.6, 6.58, 21.95], [-5.03, 3.73, 33.51], [-4.33, 5.13, 31.33], [-5.03, 3.73, 29.08], [-4.33, 5.12, 26.83], [-5.04, 3.74, 24.53], [-4.32, 5.12, 22.34], [-2.25, 9.32, 33.51], [-1.55, 10.72, 31.33], [-2.24, 9.32, 29.08], [-1.56, 10.71, 26.82], [-2.24, 9.31, 24.56], [-1.65, 10.67, 22.22], [-0.99, 6.99, 33.51], [-0.3, 8.39, 31.33], [-0.99, 6.99, 29.08], [-0.28, 8.39, 26.82], [-0.99, 7.03, 24.62], [-0.29, 8.35, 22.29]], "relaxed_positions_A": [[-3.62, 6.75, 6.81], [-1.81, 10.37, 7.04], [-1.81, 7.82, 8.19], [-3.62, 9.13, 7.82], [-3.62, 11.53, 8.08], [-1.81, 10.28, 9.39], [-3.62, 6.73, 9.54], [-1.81, 8.24, 10.47], [-3.62, 9.93, 10.74], [-7.24, 5.36, 11.7], [-3.62, 7.86, 11.86], [-3.62, 10.32, 13.1], [-1.81, 8.97, 13.1], [-1.81, 6.61, 13.1], [-3.62, 7.86, 14.34], [-7.24, 5.36, 14.5], [-3.62, 9.91, 15.45], [-1.81, 8.23, 15.74], [-3.61, 6.74, 16.73], [-1.8, 10.3, 16.81], [-1.83, 7.8, 18.13], [-3.59, 9.21, 18.11], [-3.61, 11.59, 17.98], [-1.8, 10.44, 19.17], [-3.48, 6.46, 20.04], [-1.97, 8.6, 20.35], [-3.47, 11.25, 20.48], [-0.0, 6.75, 6.81], [-3.62, 4.32, 7.04], [1.81, 7.82, 8.19], [0.0, 9.13, 7.82], [-5.43, 5.48, 8.08], [-3.62, 4.23, 9.39], [-0.0, 6.73, 9.54], [1.81, 8.24, 10.47], [-5.43, 3.88, 10.74], [-3.62, 5.36, 11.7], [0.0, 7.86, 11.86], [-5.43, 4.27, 13.1], [-3.62, 2.92, 13.1], [1.81, 6.61, 13.1], [0.0, 7.86, 14.34], [-3.62, 5.36, 14.5], [-5.43, 3.86, 15.43], [1.79, 8.22, 15.71], [-0.03, 6.73, 16.72], [-3.63, 4.22, 16.85], [1.79, 7.78, 18.02], [-0.02, 9.13, 18.05], [-5.34, 5.5, 18.15], [-3.63, 4.06, 19.31], [-0.48, 6.46, 20.07], [1.59, 7.92, 20.37], [-5.44, 4.08, 20.5], [-7.24, 6.75, 6.81], [3.62, 4.32, 7.04], [-5.43, 7.82, 8.19], [1.81, 3.07, 7.82], [1.81, 5.48, 8.08], [3.62, 4.23, 9.39], [-7.24, 6.73, 9.54], [-5.43, 8.24, 10.47], [1.81, 3.88, 10.74], [3.62, 5.36, 11.7], [-7.24, 7.86, 11.86], [1.81, 4.27, 13.1], [-5.43, 8.97, 13.1], [-5.43, 6.61, 13.1], [-7.24, 7.86, 14.34], [3.62, 5.36, 14.5], [1.81, 3.85, 15.46], [-5.42, 8.25, 15.76], [-7.19, 6.76, 16.77], [3.63, 4.23, 16.88], [-5.33, 7.84, 18.2], [1.86, 2.99, 18.24], [1.76, 5.43, 17.94], [3.67, 4.34, 19.37], [-6.68, 6.62, 20.11], [-4.98, 8.56, 20.53], [1.7, 4.86, 20.4], [3.62, 6.75, 6.81], [0.0, 4.32, 7.04], [0.0, 1.76, 8.19], [-1.81, 3.07, 7.82], [-1.81, 5.48, 8.08], [-0.0, 4.23, 9.39], [3.62, 6.73, 9.54], [0.0, 2.19, 10.47], [-1.81, 3.88, 10.74], [0.0, 5.36, 11.7], [-1.81, 1.81, 11.86], [-1.81, 4.27, 13.1], [0.0, 2.92, 13.1], [0.0, 0.56, 13.1], [-1.81, 1.81, 14.34], [0.0, 5.36, 14.5], [-1.82, 3.85, 15.44], [0.01, 2.16, 15.7], [3.6, 6.75, 16.64], [-0.01, 4.22, 16.81], [-0.05, 1.78, 17.98], [-1.86, 3.08, 18.03], [-1.83, 5.46, 18.06], [-0.01, 4.1, 19.2], [3.57, 6.73, 19.38], [0.1, 2.03, 20.25], [-1.82, 4.31, 20.53], [0.25, 4.66, 33.63], [0.95, 6.06, 31.45], [0.25, 4.66, 29.19], [0.96, 6.06, 26.93], [0.26, 4.68, 24.69], [1.01, 6.16, 22.43], [-2.39, 4.2, 33.63], [-1.7, 5.59, 31.45], [-2.39, 4.19, 29.19], [-1.69, 5.6, 26.94], [-2.37, 4.2, 24.69], [-1.68, 5.7, 22.53], [-4.9, 8.85, 33.63], [-4.2, 10.25, 31.45], [-4.9, 8.85, 29.19], [-4.2, 10.26, 26.93], [-4.9, 8.83, 24.73], [-4.28, 10.2, 22.51], [1.5, 2.33, 33.63], [2.2, 3.73, 31.45], [1.51, 2.33, 29.19], [2.2, 3.74, 26.94], [1.5, 2.33, 24.69], [2.23, 3.71, 22.52], [-1.14, 1.87, 33.63], [-0.44, 3.26, 31.45], [-1.14, 1.87, 29.19], [-0.44, 3.27, 26.93], [-1.13, 1.88, 24.6], [-0.35, 3.36, 22.39], [1.64, 7.45, 33.63], [-3.09, 2.8, 31.45], [1.65, 7.45, 29.19], [-3.08, 2.81, 26.91], [1.68, 7.47, 24.63], [-3.02, 2.93, 22.42], [-3.65, 6.52, 33.63], [-2.95, 7.92, 31.45], [-3.65, 6.52, 29.19], [-2.94, 7.92, 26.94], [-3.66, 6.51, 24.72], [-3.01, 7.89, 22.44], [-6.29, 6.06, 33.63], [-5.6, 7.45, 31.45], [-6.29, 6.06, 29.19], [-5.6, 7.45, 26.95], [-6.32, 6.02, 24.69], [-5.64, 7.38, 22.52], [-3.51, 11.64, 33.63], [0.81, 0.93, 31.45], [-3.51, 11.64, 29.19], [0.8, 0.94, 26.93], [-3.54, 11.64, 24.65], [-8.25, 6.99, 22.36], [2.9, 5.13, 33.63], [3.6, 6.52, 31.45], [2.9, 5.12, 29.19], [3.6, 6.53, 26.92], [2.9, 5.14, 24.67], [3.6, 6.59, 22.14], [-5.04, 3.73, 33.63], [-4.34, 5.12, 31.45], [-5.04, 3.73, 29.19], [-4.34, 5.13, 26.93], [-5.03, 3.74, 24.64], [-4.34, 5.14, 22.44], [-2.26, 9.32, 33.63], [-1.56, 10.71, 31.45], [-2.25, 9.31, 29.19], [-1.56, 10.71, 26.91], [-2.26, 9.32, 24.65], [-1.63, 10.68, 22.35], [-1.0, 6.99, 33.63], [-0.3, 8.38, 31.45], [-1.0, 6.99, 29.19], [-0.3, 8.39, 26.92], [-0.99, 7.02, 24.7], [-0.31, 8.37, 22.37]], "largest_force_eV_per_A": 0.05}, "notes_on_the_results": {"warnings": ["The joined cell has rearranged, moving an atom of Si in Fe₃Al₂Si₄ by 1.4 Å, and another search could end elsewhere."]}, "run_times": ["structure search with the learned potential PET-MAD and D3 (186 atoms): 342 s on 16 vCPUs (Intel Xeon).", "r²SCAN+rVV10 relaxation of a slab in our DFT code, 7 runs (78 to 186 atoms): 45 to 757 s each on 16 vCPUs (AMD EPYC, Intel Xeon).", "r²SCAN+rVV10 single point of a slab in our DFT code, 3 runs (186 atoms): 316 to 354 s each on 60 vCPUs (Intel Xeon).", "r²SCAN+rVV10 single point of a slab in our DFT code, 4 runs (78 to 108 atoms): 46 to 102 s each on 16 vCPUs (AMD EPYC)."]}